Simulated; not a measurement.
{"formula": "Fe5Ni2", "space_group": "I4/mmm", "property": "magnetic moments under pressure", "method": {"name": "r²SCAN, from cells of slightly less and more volume with the shape and atoms relaxed, at 0 K", "program": "dft", "known_error": "In our tests of r²SCAN on three strongly magnetic metals, the net moment's fall with pressure was within 12% of the measured one in two of them, but three times too small in YFe₂, and in 29 crystals whose d ln m/d ln V was 1 or more, another meta-GGA found no magnetic order in half, and typically differed by a factor of two in the rest."}, "notes": ["The remaining notes are on the crystal's structure and ground state.", "r²SCAN puts the magnetic metals Cr, Fe and Co too low in energy beside many of their compounds, so one that has been made can seem unstable, most of all where that element is among its competing phases.", "r²SCAN can give a metal moments that are too large, or that the real one lacks, and can choose the wrong order."], "caution": "Some of these results are doubtful; see the notes after them.", "values": {"log_moment_slope_with_log_volume": 0.55, "hydrostatic_bulk_modulus_GPa": 184}, "structure": {"cell": {"a": 2.844, "c": 19.848}, "sites": [["Fe", "2a", 0, 0, 0], ["Fe", "4e", 0, 0, 0.146], ["Fe", "4e", 0, 0, 0.428], ["Ni", "4e", 0, 0, 0.2872]], "relaxed_in": "r²SCAN", "starting_structure": "a calculated one from the Alexandria database"}, "ground_state": {"method": "r²SCAN", "program": "dft", "energy_above_hull_meV_per_atom": 46, "magnetic_order": "ferromagnetic", "kind_of_order_is_decided_in_this_method": false}, "notes_on_the_results": {"notes": ["With 2% less and more volume (steps of 0.02 in ln V), and the shape and atoms relaxed, in the same magnetic order, the pressure changes by +3.83 and −3.54 GPa, which is a bulk modulus of 184 GPa. Each 1% of volume changes a by 0.29% and c by 0.42%.", "The integral of the spin density's size, which is 2.42 μB per atom, changes by −1.15% when squeezed and by +1.05% when stretched, so d ln m/d ln V is 0.55. The net moment changes by −0.146 and +0.126 μB per formula unit.", "In this method a strain lowers the structure's energy, so it is mechanically unstable, and these results are for it with its symmetry kept.", "The remaining notes are on the crystal's structure and ground state.", "The magnetic order is undecided, since the lowest states are too close to rank with confidence."]}, "run_times": {"this_property": ["r²SCAN relaxation in a fixed cell, 7 runs (7 atoms, 1,152 k-points, spin-polarised): from 14 s (1 step) to 23 s (4 steps) on 16 vCPUs (AMD EPYC), summing to 2.0 min."]}}